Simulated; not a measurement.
{"formula": "KCr2HfO8", "space_group": "C2/m", "property": "band gap", "method": {"name": "HSE06, without phonons or spin–orbit coupling, but for the values that name the coupling", "program": "dft", "known_error": "In our tests on 44 magnetic insulators of 3d metals, HSE06 missed the measured gap, mostly an edge of absorption, by 0.7 eV on average, and was usually too wide."}, "notes": ["HSE06 can hold up moments and open a false gap in a compound that is really a metal, as many with one d electron or a mixed valence are.", "That is with the moments along c, and is only an estimate, since a magnet's band edges may be other states in the two methods.", "The remaining notes are on the crystal's structure and ground state.", "r²SCAN+U can choose the wrong magnetic order, or give one to a crystal that really has none."], "caution": "The crystal's structure or ground state is in some doubt; see the notes after the results.", "values": {"band_gap_eV": 0.24, "gap_type": null, "least_direct_gap_eV": null, "band_gap_with_spin_orbit_eV": 0.24, "sizes_of_the_largest_moments_within_atomic_spheres_μB": {"Cr": 0.45}}, "structure": {"cell": {"a": 9.087, "b": 5.645, "c": 7.741, "beta": 93.45}, "sites": [["K", "2a", 0, 0, 0], ["Cr", "4i", 0.3647, 0, 0.7233], ["Hf", "2c", 0, 0, 0.5], ["O", "4i", 0.2191, 0, 0.5797], ["O", "4i", 0.3142, 0, 0.9169], ["O", "8j", 0.0361, 0.2527, 0.3132]], "relaxed_in": "r²SCAN+U (U = 1 eV on Cr)", "starting_structure": "a calculated one from the Alexandria database"}, "ground_state": {"method": "r²SCAN+U", "program": "dft", "energy_above_hull_meV_per_atom": 69, "band_gap_eV": 0.07, "band_gap_with_spin_orbit_eV": 0.07, "magnetic_order": "ferromagnetic"}, "notes_on_the_results": {"notes": ["Whether the gap is direct is left open, since the calculated cell, of 24 atoms, is nearly 2 copies of a smaller one, whose bands it folds together.", "Spin–orbit coupling doesn't change the gap in r²SCAN+U on this structure, and so is taken not to change HSE06's.", "The coupling changes the ground state's gap by at most a third, and on average narrows its direct gaps by under a third of the least one, so the bands are taken not to be inverted by it.", "The remaining notes are on the crystal's structure and ground state.", "A distortion to a lower symmetry shifts atoms by up to 0.08 Å, which is averaged out in the structure that is given."]}, "run_times": {"this_property": ["HSE06 single point with band energies, 3 runs (24 atoms, 18 k-points, spin-polarised): from 35 s to 2.3 min (both of those: bands at 7 k-points) on 16 vCPUs, summing to 3.6 min.", "PBEsol+U single point, 2 runs (24 atoms, 8 k-points, spin-polarised): 11 to 21 s each on 4 vCPUs (Intel Xeon).", "PBEsol+U search for the lowest filling of the orbitals (24 atoms, 8 k-points, spin-polarised, light settings): 5.1 min on 4 vCPUs (Intel Xeon).", "Together these used 81 vCPU-minutes."]}}